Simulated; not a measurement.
{"formula": "MgSnGeBr6", "space_group": "P4_2nm", "property": "Bader charges", "method": {"name": "r²SCAN+rVV10, with Bader's analysis of the density", "program": "our DFT code", "known_error": "In our tests on over 100 crystals, our DFT code's and VASP's mean charges of an element differed by 0.01 e in the median, and by about 0.3 e at most, in perchlorates, where our DFT code's match a calculation with all the electrons."}, "notes": ["A Bader charge is not an oxidation state: in a salt it's usually smaller, and in an alloy it also counts how the atoms share the space.", "Our own script averages the atoms' charges, and gives any maximum of the density on a bond between two like atoms of a non-metal or metalloid to those atoms.", "The values leave out spin–orbit coupling.", "The remaining notes are on the crystal's structure and ground state.", "The gap of a halide in r²SCAN+rVV10 is typically 25 to 35% too narrow, by our tests."], "values": {"mean_charges_e": {"Mg": 1.72, "Sn": 1.23, "Ge": 1.04, "Br": -0.66}, "mean_basin_volumes_Å3": {"Mg": 6.1, "Sn": 23.1, "Ge": 17.8, "Br": 38.1}}, "structure": {"cell": {"a": 6.663, "c": 12.413}, "sites": [["Mg", "2a", 0, 0, 0], ["Sn", "2a", 0, 0, 0.3336], ["Ge", "2a", 0, 0, 0.6673], ["Br", "4c", 0.1863, 0.1863, 0.8365], ["Br", "4c", 0.2011, 0.2011, 0.1535], ["Br", "4c", 0.2159, 0.2159, 0.5063]], "relaxed_in": "r²SCAN+rVV10", "starting_structure": "a calculated one from the Alexandria database"}, "ground_state": {"method": "r²SCAN+rVV10", "program": "our DFT code", "energy_above_hull_meV_per_atom": 72, "magnetic_order": "none"}, "run_times": {"this_property": ["Our DFT code, r²SCAN+rVV10 single point with Bader charges (18 atoms, 64 k-points): 61 s on 4 vCPUs (Intel Xeon)."]}}